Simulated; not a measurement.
{"formula": "MgScInS4", "space_group": "Imma", "property": "lattice thermal conductivity", "of": {"temperature_K": 600}, "method": {"name": "the phonons' Boltzmann equation with three-phonon, four-phonon and isotope scattering, and wave-like tunnelling between branches, on forces from r²SCAN", "program": "The DFT code, phono3py 4.13 and FourPhonon 1.3, with our own scripts for the force constants", "known_error": "In our test of r²SCAN near 300 K on 44 crystals that are bonded in three dimensions, it lay typically 13% above single crystals' measured values and 50% above polycrystals', and one in ten was off by a factor of 2."}, "notes": ["The crystal is taken as perfectly ordered, and any mixing of its elements on one kind of site, as in a solid solution, would usually lower the conductivity, and greatly if their masses differ widely.", "The conductivity is a mean over directions, for the perfect lattice as it is at 0 K, whether or not that survives to this temperature.", "The force constants were fitted to the forces in 100 randomly displaced supercells, with Born charges found by perturbation theory with r²SCAN.", "The strongest bonds set the cubic forces' share, which says little of a loosely held atom.", "The carriers' medians are weighted by the heat that each mode carries, and that of the free path needn't be the product of the other two. These medians follow whichever modes still carry the heat, so more scattering can raise them.", "Branches are counted from the lowest at each wavevector.", "The phonons' mesh has 490 wavevectors, and a listed mode's share of the heat is that of all its equivalent wavevectors together. The modes nearest Γ also stand for the longer waves that the mesh misses, so their shares, and those of the lowest frequencies, depend on the mesh.", "Tunnelling between branches is in the conductivity, and is left out of the shares of the heat and of the medians.", "An element's sites are numbered in the order in which the structure lists them.", "Wavevectors q are in the reciprocal axes of the conventional cell.", "The remaining notes are on the crystal's structure and ground state.", "The gap in r²SCAN is typically 20 to 30% too narrow, by our tests."], "values": {"conductivity_W_per_m_K": 4.1, "conductivity_by_axis_W_per_m_K": {"a": 4.2, "b": 4.2, "c": 4.0}, "isotopically_pure_conductivity_W_per_m_K": 4.1, "conductivity_in_100_nm_grains_W_per_m_K": 2.5, "conductivity_by_axis_within_one_100_nm_grain_W_per_m_K": {"a": 2.5, "b": 2.7, "c": 2.4}, "frequency_below_which_heat_is_carried_in_100_nm_grains_cm-1": {"50%": 59, "90%": 158}, "percent_of_heat_by_the_lowest_three_branches_in_100_nm_grains": 72, "lattice_thermal_diffusivity_mm2_per_s": 2.2, "isochoric_heat_capacity_MJ_per_m3_K": 1.85, "heat_carriers": {"median_free_path_nm": 56, "median_speed_km_per_s": 3.1, "median_lifetime_ps": 17, "percent_of_heat_capacity_that_carries_half_the_heat": 0.43}, "frequency_below_which_heat_is_carried_cm-1": {"50%": 46, "90%": 125}, "percent_of_heat_by_frequency_cm-1": {"0 to 40": 43, "40 to 60": 26, "60 to 80": 13, "80 to 100": 4, "100 to 120": 3, "120 to 140": 3, "140 to 160": 3, "160 to 180": 1, "over 180": 4}, "percent_of_heat_by_branch": {"1": 23, "2": 37, "3": 24, "4": 1, "5": 0, "6": 0, "7 to 42": 14}, "modes_that_carry_the_most_heat": [{"branch": 2, "at": "q = (1/7, 0, 0)", "equivalent_wavevectors": 2, "frequency_cm-1": 22, "speed_km_per_s": 3.4, "lifetime_ps": 140, "percent_of_heat": 4.5}, {"branch": 1, "at": "q = (0, 0, 1/5)", "equivalent_wavevectors": 2, "frequency_cm-1": 21, "speed_km_per_s": 3.3, "lifetime_ps": 130, "percent_of_heat": 3.8}, {"branch": 3, "at": "q = (1/7, 0, 0)", "equivalent_wavevectors": 2, "frequency_cm-1": 37, "speed_km_per_s": 5.7, "lifetime_ps": 40, "percent_of_heat": 3.6}, {"branch": 2, "at": "q = (1/7, 1/7, 1/5)", "equivalent_wavevectors": 8, "frequency_cm-1": 37, "speed_km_per_s": 3.2, "lifetime_ps": 42, "percent_of_heat": 3.5}, {"branch": 2, "at": "q = (0, 0, 1/5)", "equivalent_wavevectors": 2, "frequency_cm-1": 21, "speed_km_per_s": 3.3, "lifetime_ps": 120, "percent_of_heat": 3.4}, {"branch": 2, "at": "q = (0, 1/7, 0)", "equivalent_wavevectors": 2, "frequency_cm-1": 21, "speed_km_per_s": 3.4, "lifetime_ps": 110, "percent_of_heat": 3.3}, {"branch": 3, "at": "q = (0, 1/7, 0)", "equivalent_wavevectors": 2, "frequency_cm-1": 38, "speed_km_per_s": 5.9, "lifetime_ps": 34, "percent_of_heat": 3.2}, {"branch": 2, "at": "q = (1/7, 1/7, 0)", "equivalent_wavevectors": 4, "frequency_cm-1": 31, "speed_km_per_s": 3.2, "lifetime_ps": 62, "percent_of_heat": 3.0}], "heat_capacity_weighted_anharmonic_linewidth_percent_of_frequency": 3.8, "cubic_forces_at_classical_thermal_displacements_percent_of_harmonic": 29, "four_phonon_percent_of_heat_carrying_phonons_scattering": 12, "tunnelling_percent_of_conductivity": 8}, "structure": {"cell": {"a": 7.534, "b": 7.568, "c": 10.73}, "sites": [["Mg", "4c", 0.25, 0.25, 0.25], ["Sc", "4a", 0, 0, 0], ["In", "4e", 0, 0.25, 0.6333], ["S", "8h", 0, 0.0198, 0.2393], ["S", "8i", 0.2349, 0.25, 0.0064]], "relaxed_in": "r²SCAN", "starting_structure": "a calculated one from the Alexandria database"}, "ground_state": {"method": "r²SCAN", "program": "dft", "energy_above_hull_meV_per_atom": 9, "magnetic_order": "none"}, "notes_on_the_results": {"notes": ["The conductivity would be 13% higher without four-phonon scattering, and unchanged in the relaxation-time approximation.", "Our own correction for the longest sound waves, which phono3py's mesh samples poorly, gives 17% of the conductivity.", "The grains' walls are taken to scatter every phonon. The conductivity in grains includes 0.35 W/(m K) of tunnelling, which was calculated again with the walls' scattering added to the modes' widths. The values by axis within one grain include tunnelling.", "Tunnelling isn't calculated again for the mean values without four-phonon scattering and with one isotope of each element, but is held at 0.34 W/(m K).", "By the fitted force constants, the lowest optical mode at Γ is 84 cm⁻¹, with 44% of its kinetic energy on S (29% on S1 and 15% on S2), 38% on In and 17% on Mg; and the lowest mode of the waves that double the cell, at q = (1/2, 0, 1/2), is 57 cm⁻¹, with 39% of its kinetic energy on S (21% on S1 and 18% on S2), 33% on In and 22% on Sc. A mode can be low because its atoms are heavy, so these shares needn't show which atom is held most loosely.", "A separate calculation of its harmonic spectrum, by frozen waves, found no imaginary mode at its own wavevectors."]}, "run_times": {"this_property": ["Drawing of randomly displaced supercells: 2 s on 4 vCPUs (AMD EPYC).", "r²SCAN single point, 104 runs: from 8 s (42 atoms, 12 k-points) to 23 s (56 atoms, 12 k-points) on 16 vCPUs, summing to 24 min.", "r²SCAN DFPT permittivity and Born charges with their ground state (14 atoms, 72 k-points, further k-points of its own for the field's response): 64 s on 16 vCPUs (AMD EPYC).", "phono3py and FourPhonon, phonon Boltzmann transport with three-phonon scattering and randomly sampled four-phonon processes, after a fit of force constants to given forces (14 atoms, 490 three-phonon q-points): 4.4 min on 16 vCPUs (AMD EPYC).", "Together these used 8.0 vCPU-hours."]}}